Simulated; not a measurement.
{"formula": "Ba6PtS5", "space_group": "C2/m", "property": "refractive index and optical absorption", "method": {"name": "r²SCAN+rVV10 by independent particles, moved to HSE06's gap, without excitons, local fields, phonons or spin–orbit coupling", "program": "dft", "known_error": "In our tests on 54 crystals with direct gaps over 1.2 eV, it missed the refractive index measured below the gap by 3% on average, while Abbe numbers were about a quarter too high, and absorption near the edge was often only half the measured."}, "notes": ["If p, d or f levels of Pt form a band edge, spin–orbit coupling mixes them, which can brighten a weak or forbidden transition, though not one that parity forbids.", "The onsets share the error of HSE06's gap. In our tests on nine compounds of Pd, Pt or Ir without moments, none an oxide, fluoride or chloride, HSE06 missed the measured gap by 0.3 eV on average, either way.", "Coordinates of k are in the reciprocal axes of the conventional cell.", "The remaining notes are on the crystal's structure and ground state.", "The gap in r²SCAN+rVV10 is typically 20 to 30% too narrow, by our tests.", "With spin–orbit coupling a gap in r²SCAN+rVV10 is usually too narrow, so it needn't be nearer the real one than the gap without."], "caution": "Some of these results are doubtful; see the notes after them.", "values": {"refractive_index_at_long_wavelengths": 2.29, "electronic_permittivity": 5.24, "refractive_index_at_589_nm": 2.46, "birefringence_at_long_wavelengths": 0.001, "birefringence_at_589_nm": 0.002, "abbe_number": 9.1, "onset_of_direct_absorption_at_1_per_μm_eV": 3.36, "onset_above_band_gap_eV": 0.08, "onset_of_direct_absorption_at_10_per_μm_eV": 3.41, "direct_absorption_at_589_nm_per_μm": 0, "efficiency_of_an_ideal_solar_cell_0.5_μm_thick_by_direct_absorption_percent": 1.9}, "structure": {"cell": {"a": 7.816, "b": 13.538, "c": 7.816, "beta": 109.48}, "sites": [["Ba", "4i", 0.2498, 0, 0.7499], ["Ba", "8j", 0.2502, 0.3334, 0.7505], ["Pt", "2a", 0, 0, 0], ["S", "2d", 0, 0.5, 0.5], ["S", "4g", 0, 0.3336, 0], ["S", "4h", 0, 0.1673, 0.5]], "relaxed_in": "r²SCAN+rVV10", "starting_structure": "a calculated one from the Alexandria database"}, "ground_state": {"method": "r²SCAN+rVV10", "program": "dft", "energy_above_hull_meV_per_atom": 32, "magnetic_order": "none"}, "notes_on_the_results": {"notes": ["Every transition is moved up by 0.44 eV, which makes the least direct gap 3.35 eV, as in HSE06. The band gap in HSE06 is 3.28 eV, and without phonons nothing is absorbed between the two.", "The transition across r²SCAN+rVV10's least direct gap, at the zone-boundary point k = (0, 1, 0.5), is weak: its Kane energy 2|p|²/m is 0.57 eV, as a mean over polarisations. The first transition at that point whose mean Kane energy is 1 eV or more lies 0.27 eV higher. But absorption is strong just above that gap, so the transition across the least direct gap doesn't describe the edge.", "The polarisations' onsets lie close together: their spread, from where one reaches 1 per μm to where all do, is 0.01 eV.", "Up to 10 eV, the mean ε₂, smoothed, has peaks of 9.7 at 3.8 eV and 6.7 at 7.4 eV.", "Spin–orbit coupling, which is left out, narrows the least direct gap by 0.10 eV, and may move the onsets by as much."]}, "run_times": {"this_property": ["HSE06 single point with band energies (12 atoms, 3×3×3 k-mesh, bands at 9 k-points): 30 s on 16 vCPUs (AMD EPYC).", "r²SCAN+rVV10 single point with independent-particle optics, 2 runs (12 atoms, 36 k-points): 34 s (1 k-point for the optics, 63 empty bands) and 12 min (103 empty bands) on 4 vCPUs (AMD EPYC).", "Together these used 57 vCPU-minutes."]}}